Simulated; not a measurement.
{"formula": "Ti3Ir2Zn", "space_group": "P-3m1", "property": "optical response and colour of a metal", "method": {"name": "r²SCAN", "program": "dft", "known_error": "In our tests on 21 metals, its reflectance near 633 nm missed the measured one by 4 percentage points in the median, but by 19 to 28 in copper, TiN and AuAl₂, and in an earlier test by 38 in VN."}, "notes": ["The spectrum is that of independent particles, without local fields or spin–orbit coupling. The free electrons' damping isn't calculated, but taken as 0.1 eV. The transitions between bands are smeared by 0.1 eV, and their lifetimes, which would smooth peaks and dips, are left out.", "A reflectance is a flat surface's at normal incidence, and the colour is that of its mirror reflection in daylight. They and ε are means over polarisations. The film is free-standing and has that mean ε, and the sunlight is AM1.5G. The sphere is far smaller than the wavelength, and a value for a range is a mean over photon energy. The dip is the lowest clear local minimum from 390 to 750 nm, and its place is only rough.", "The lowest plasmon is taken as the first energy at which ε₁ rises through zero with an ε₂ under 2, or under 5 if that zero is sharp. The strongest peak of energy loss can lie far higher. Over 8 eV ε₁ often grazes zero, so the plasmon can be many eV wide, and another zero could have counted. Its energy hasn't been tested against measurement."], "structure": {"cell": {"a": 4.368, "c": 5.5}, "sites": [["Ti", "1a", 0, 0, 0], ["Ti", "2d", "1/3", "2/3", 0.3214], ["Ir", "2d", "1/3", "2/3", 0.7917], ["Zn", "1b", 0, 0, 0.5]], "relaxed_in": "r²SCAN", "starting_structure": "a calculated one from the Alexandria database"}, "values": {"unscreened_plasma_energy_of_free_electrons_eV": 4.06, "least_unscreened_plasma_energy_over_polarisations_eV": 3.14, "polarisation_of_plasmon_and_onset": "across c", "lowest_plasmon_eV": 15.15, "interband_onset_eV": null, "reflectance_percent": {"450 nm": 47, "550 nm": 48, "633 nm": 57, "650 nm": 57}, "permittivity_at_633_nm": {"ε1": -2.0, "ε2": 20}, "dip_in_reflectance": {"wavelength_nm": 510, "reflectance_percent": 44}, "interband_ε2": {"0.5 eV": 79, "0.75 eV": 45, "1 eV": 36, "1.25 eV": 28, "1.5 eV": 27, "2 eV": 19, "3 eV": 18, "5 eV": 12}, "plasmonic_quality_−ε1/ε2_at_633_nm": 0.1, "colour_CIELAB": {"L*": 75, "a*": 7, "b*": 3, "C*": 7}, "sunlight_absorbed_by_an_opaque_piece_percent": 42, "daylight_through_a_10_nm_film_percent": 27, "width_of_hyperbolic_range_eV": 0.0, "absorption_of_a_small_sphere_in_water_um2_per_um3": {"400 to 700 nm": 13, "700 to 1350 nm": 4.8}, "mean_interband_ε2_from_800_to_2500_nm": 39}, "ground_state": {"method": "r²SCAN", "program": "dft", "energy_above_hull_meV_per_atom": 48, "magnetic_order": "none"}, "notes_on_the_results": {"notes": ["The free electrons' plasma energy is 4.06 eV (4.4 across c and 3.1 along c). The plasmon is given for light polarised across c, where the crystal conducts best. That polarisation's ε₁ first rises through zero at 2.22 eV, but with an ε₂ of 13 that is too damped to count as a plasmon. The lowest zero that is sharp, or has little loss, is the plasmon at 15.15 eV.", "Up to 8 eV, the mean ε₂ of the transitions between bands has a local peak of 19 at 3.6 eV. For light polarised across c, the ε₂ of the transitions between bands is already over 1 at 0.3 eV, the lowest energy that is looked at, so no onset is given. A clear window, in which it stays under 1 just above the plasmon, is looked for only where the plasmon lies under 5 eV.", "At 633 nm, by axis, ε is −5.0 + 20i across c and 3.8 + 21i along c. Depending on the polarisation, it reflects 59% across c and 52% along c, a contrast of 7 points.", "Between 0.5 and 5 eV, a small sphere of it in water absorbs with its most prominent peak at 2.27 eV, where its cross-section for each volume is 15 μm² per μm³ and ε is 1.2 + 12i for the polarisation that absorbs most. By 5 eV that cross-section has risen further, to 45. The sphere's plasmon needs ε₁ near −3.5 and a small ε₂.", "From 0.39 eV to 2.22 eV, ε₁ is negative for one polarisation and positive for another, and that is the widest of several such stretches. But to count as hyperbolic it has to be larger in size than ε₂ in both, and no such range is 0.05 eV wide. Within that stretch it comes nearest at 0.80 eV, where ε is −30 + 45i across c and 16 + 46i along c."]}, "run_times": {"this_property": ["r²SCAN single point with independent-particle optics (6 atoms, 800 k-points, 96 bands, k·p interpolation between the k-points): 57 s on 4 vCPUs (AMD EPYC)."]}}